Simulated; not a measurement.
{"formula": "BaMgO2", "space_group": "P4/nmm", "property": "point defect", "of": {"defect": "interstitial Mg"}, "method": {"name": "HSE06 supercell at one k-point, with the atoms held where r²SCAN left them after a search in PBEsol, and corrected for its size", "program": "VASP 6.6.1, with our DFT code for the band gap and the permittivities, and pydefect 0.10.1 for the correction"}, "notes": ["Charges from +2 to 0 were calculated, in a supercell of 64 atoms whose images lie 11.1 Å apart. There, at one mean-value k-point, away from Γ, VASP relaxed six defect structures with PBEsol, and then, with r²SCAN, the best at each charge that the defect held. A relaxation stops, often at its first step in the second functional, once it is predicted to gain under 4 meV more in the first or 8 meV in the second, and that gain is counted. One that runs out of steps may have up to 50 meV left. The size correction (after Kumagai and Oba) uses a static permittivity of 19.3 to 19.4 by axis.", "Only its likeliest places were calculated, so a lower one may have been missed. Only the nearest neighbours are listed, so longer bonds may be left out.", "The remaining notes are on the crystal's structure and ground state.", "The gap in r²SCAN is typically 20 to 30% too narrow, by our tests."], "caution": "Some of these results are doubtful; see the notes after them.", "values": {"host_band_gap_eV": 4.19, "stable_charges": [2, 1, 0], "further_charges_may_be_stable": true, "transition_levels": [{"charges": "+2/+1", "above_valence_band_eV": 4.12, "below_conduction_band_eV": 0.07, "kind": "shallow donor"}, {"charges": "+1/0", "above_valence_band_eV": 4.17, "below_conduction_band_eV": 0.02, "kind": "shallow donor"}]}, "structure": {"origin_choice": 2, "cell": {"a": 3.935, "c": 7.799}, "sites": [["Ba", "2c", 0.25, 0.25, 0.3227], ["Mg", "2c", 0.25, 0.25, 0.921], ["O", "2a", 0.75, 0.25, 0], ["O", "2c", 0.25, 0.25, 0.6609]], "relaxed_in": "r²SCAN", "starting_structure": "a calculated one from the Alexandria database"}, "ground_state": {"method": "r²SCAN", "program": "our DFT code", "energy_above_hull_meV_per_atom": 35, "magnetic_order": "none"}, "notes_on_the_results": {"notes": ["VASP then ran HSE06 on two of the defect's structures and on the perfect cell, with the atoms held. Those are the states that were stable in r²SCAN or might become so, and the hybrid hasn't tested any other charge. The valence-band top is the perfect cell's highest level, moved by r²SCAN's step from its k-point to the true top, and the gap of 4.2 eV is HSE06's by our DFT code.", "As the Fermi level rises through the gap, the defect's charge goes from +2 to +1, then 0. (+2/+1) is shallow: no deeper state of its electron was found, and a hydrogen-like model with a calculated band mass of 0.49 free-electron masses binds it by roughly 0.071 eV. (+1/0) is shallow: no deeper state of its electron was found, and a hydrogen-like model with a calculated band mass of 0.49 free-electron masses binds it by roughly 0.018 eV. No negative state was found to be stable in the gap.", "Counting from the valence-band top, the study from r²SCAN's energies, in the same gap, has (+2/+1) shallow, about 0.071 eV from the conduction-band bottom by a hydrogen-like model; (+1/0) shallow, about 0.018 eV from the conduction-band bottom by a hydrogen-like model.", "At a charge of +2, it has 4 O at 1.99 Å.", "No run was made at a negative charge, since the search stops where PBEsol shows no level of the defect's own for more electrons, so such a state isn't ruled out.", "A shallow level's depth isn't the hybrid's own, since the model takes its mass and permittivity from the study in r²SCAN. HSE06 often makes so wide a gap too narrow, by a few tenths of an eV or, in the widest, by over 2 eV, so levels may lie further from one edge or both than is given, and one just inside the true gap may be missed."], "on_the_method": {"known_error": "This sort of defect wasn't checked systematically, but donors' levels deeper than 0.1 eV were 0.3 eV from measured ones on average, and anion vacancies' 0.5 eV."}}, "run_times": {"this_property": ["Our DFT code, r²SCAN single point (8 atoms, 64 k-points): 3 s on 4 vCPUs (AMD EPYC).", "Our DFT code, HSE06 single point with band energies (8 atoms, 75 k-points, bands at 3 k-points): 34 s on 16 vCPUs (Intel Xeon).", "Our DFT code, r²SCAN single point with band energies (8 atoms, 144 k-points, bands at 4 k-points): 4 s on 4 vCPUs (AMD EPYC).", "Our DFT code, r²SCAN DFPT Γ-point phonons, permittivity and Born charges with their ground state (8 atoms, 64 k-points, further k-points of its own for the field's response): 36 s on 4 vCPUs (AMD EPYC).", "pydefect, finite-size charge corrections, 8 runs: 2 s each on 4 vCPUs, summing to 16 s.", "Its runs, timed or not, include those on the perfect crystal, and the semilocal search for the defect's structures."]}}